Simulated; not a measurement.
{"formula": "Rb2LiNp3S8", "space_group": "P1", "property": "relaxed structure and formation energy", "method": {"name": "r²SCAN+rVV10", "program": "dft", "known_error": "On compounds of Pa to Cm in our tests, with or without rVV10, it missed over 50 measured formation enthalpies by 0.07 to 0.08 eV per atom and 147 volumes by 2.2% on average."}, "notes": ["A learned potential took the relaxation's first steps, and DFT finished it. No distortion of lower symmetry was looked for, except any that an order of spins or orbitals brings, so the crystal may be unstable against one.", "The values with spin–orbit coupling rest on a further run, with no atom moved and the spins started along c. All the others leave it out. With Pa to Cm we haven't tested the coupling's effect on the formation energy against measurement, and it can differ much between functionals and between programs.", "The hull is built from a list of measured and predicted phases of these elements, in the same method. Most of those were relaxed by a learned potential and then loosely by DFT, which in a few left the potential's cell as it was.", "In our tests the cohesive energies of Th to Cm missed by up to 1 eV per atom.", "A label such as Rb1 counts that element's sites, in the structure's order.", "The formation energy is relative to bcc Rb, bcc Li, α-Np and orthorhombic S₈.", "Our list of phases has no other structure of this formula, so none was compared.", "A partly filled 5f shell has several states in r²SCAN, and a calculation can end in one that is up to 0.1 eV per atom above the lowest, with another gap and another ranking of the magnetic orders. An order of the 5f electrons can distort a crystal far more here than it really does: in our tests it strained a cubic one by 3.5%.", "The moments on neptunium are the spins alone, without the orbital moment, which opposes the spin and is usually as large or larger. The real moments on neptunium, and their order, may be quite different, or they may vanish.", "Neptunium has no stable isotope, so this crystal is radioactive.", "r²SCAN+rVV10 can choose the wrong magnetic order, or give one to a crystal that really has none."], "caution": "Some of these results are doubtful; see the notes after them.", "structure": {"cell": {"a": 7.918, "b": 7.935, "c": 8.073, "alpha": 89.89, "beta": 75.87, "gamma": 60.13}, "sites": [["Rb", "1a", 0, 0, 0], ["Rb", "1a", 0.3159, 0.3434, 0.0037], ["Li", "1a", 0.1501, 0.4237, 0.5115], ["Np", "1a", 0.1657, 0.9172, 0.4884], ["Np", "1a", 0.6608, 0.4213, 0.4959], ["Np", "1a", 0.6608, 0.9169, 0.4963], ["S", "1a", 0.0424, 0.2246, 0.3148], ["S", "1a", 0.05, 0.7282, 0.3159], ["S", "1a", 0.2714, 0.108, 0.6741], ["S", "1a", 0.279, 0.6185, 0.6753], ["S", "1a", 0.5609, 0.7171, 0.3064], ["S", "1a", 0.5692, 0.2226, 0.3166], ["S", "1a", 0.7488, 0.6164, 0.6757], ["S", "1a", 0.7664, 0.1181, 0.6831]], "relaxed_in": "r²SCAN+rVV10", "before_relaxation": {"source": "a calculated one from the Alexandria database", "space_group": "R3m", "cell": {"a": 7.964, "c": 24.393}, "sites": [["Rb", "3a", 0, 0, 0], ["Rb", "3a", 0, 0, 0.3544], ["Li", "3a", 0, 0, 0.5126], ["Np", "9b", 0.1654, 0.8346, 0.8333], ["S", "3a", 0, 0, 0.2235], ["S", "3a", 0, 0, 0.7751], ["S", "9b", 0.158, 0.842, 0.1099], ["S", "9b", 0.1755, 0.8245, 0.5578]]}}, "values": {"formation_energy_eV_per_atom": -1.644, "energy_above_hull_meV_per_atom": 89, "cohesive_energy_eV_per_atom": 4.69, "band_gap_eV": 0.57, "gap_is_direct": false, "least_direct_gap_eV": 0.69, "density_g_per_cm3": 4.5, "volume_Å3_per_atom": 30.16, "magnetic_order": "ferromagnetic", "kind_of_order_is_decided_in_this_method": false, "net_moment_μB_per_formula_unit": 8.0, "formation_energy_with_spin_orbit_eV_per_atom": -1.648, "band_gap_with_spin_orbit_eV": 0.51, "dimensions_of_bonding": 3, "is_polar": true, "nearest_neighbours_Å": {"Np–S": 2.56, "Li–S": 2.67, "Rb–S": 3.28}, "neighbours": {"Rb1": "6 S at 3.28 to 3.39 Å [distorted RbS₆ trigonal prism]", "Rb2": "6 S at 3.34 to 3.45 Å [distorted RbS₆ trigonal prism]", "Li": "6 S at 2.67 to 2.87 Å [LiS₆ octahedron, angles 81 to 102°]", "Np1 and Np3": "6 S at 2.65 to 2.75 Å [NpS₆ octahedron, angles 83 to 98°]", "Np2": "6 S at 2.56 to 2.72 Å [NpS₆ octahedron, angles 85 to 95°]", "S1, S2, S3, S4 and S6": "2 Np at 2.60 to 2.69 Å, 1 Li at 2.67 to 2.87 Å and 2 Rb at 3.28 to 3.45 Å", "S5": "3 Np (1 at 2.68, 1 at 2.70 and 1 at 2.71 Å)", "S7": "2 Np at 2.56 and 2.66 Å and 1 Li at 2.70 Å", "S8": "3 Np (1 at 2.72, 1 at 2.73 and 1 at 2.75 Å) and 2 Rb at 3.38 and 3.43 Å"}, "shortest_distances_of_other_pairs_Å": {"Li–Np": 3.92, "Np–Np": 3.93, "Rb–Li": 3.93, "Rb–Np": 3.96}, "lowest_mixture_of_other_formulas": [{"formula": "RbLiNpS3", "space_group": "Cmcm", "share_of_atoms": 0.429, "formation_energy_eV_per_atom": -1.751, "structure_is_from": "OQMD"}, {"formula": "RbNp2S6", "space_group": "Immm", "share_of_atoms": 0.321, "formation_energy_eV_per_atom": -1.56, "structure_is_from": "OQMD"}, {"formula": "Np3S5", "space_group": "Pnma", "share_of_atoms": 0.143, "formation_energy_eV_per_atom": -2.07, "structure_is_from": "the Materials Project"}, {"formula": "Rb2NpS3", "space_group": "C2/m", "share_of_atoms": 0.107, "formation_energy_eV_per_atom": -1.73, "structure_is_from": "Alexandria"}], "energy_above_that_mixture_meV_per_atom": 89}, "notes_on_the_results": {"notes": ["The crystal's relaxation began in space group R3m with 14 atoms in the primitive cell, and didn't keep that symmetry.", "Through its 6 S, Li shares edges with 6 Np. Through its 6 S, each Np shares edges with 2 Li and 4 Np. That count leaves out Rb.", "The magnetic order is undecided, since an order that lay near or below parallel spins in rougher runs has no final run on this structure.", "The band gap is indirect, from the zone-boundary point k = (0, 0.5, 0) to a point near k = (0.58, 0.41, 0.37). Both edges of the gap belong to the majority spin. The least direct gap within one spin lies at a point near k = (0.25, 0.62, −0.08). r²SCAN puts the filled 5f levels of neptunium too high and the empty ones too low, so the real gap may be much wider than r²SCAN's. Here k is in the reciprocal axes of the conventional cell.", "Spin–orbit coupling changes the gap by at most a third, and on average narrows the direct gaps by under a third of the least one, so the bands are taken not to be inverted by it."]}, "run_times": {"relaxation_and_ground_state": ["The learned potential PET-OMat, first guess at the structure, which DFT may not use (14 atoms): 9 s on 4 vCPUs (AMD EPYC).", "r²SCAN+rVV10 single point, 2 runs (14 atoms): 84 s (100 k-points, light settings) and 9.9 min (25 k-points, spin-polarised) on 4 vCPUs (Intel Xeon).", "r²SCAN+rVV10 single point, 23 runs (spin-polarised): from 38 s (14 atoms, 100 k-points, light settings) to 51 min (28 atoms, 64 k-points, light settings) on 16 vCPUs, summing to 3.6 h.", "r²SCAN+rVV10 single point, 2 runs (spin-polarised): 50 min (28 atoms, 100 k-points) and 59 min (56 atoms, 64 k-points, light settings) on 32 vCPUs (Intel Xeon).", "r²SCAN+rVV10 relaxation, 6 runs (spin-polarised): from 6.5 min (14 atoms, 96 k-points, 2 steps) to 86 min (28 atoms, 24 k-points, 31 steps) on 16 vCPUs (Intel Xeon), summing to 2.6 h.", "r²SCAN+rVV10 relaxation, 7 runs (28 atoms, spin-polarised): from 20 min (24 k-points, 2 steps) to 2.8 h (24 k-points, 28 steps) on 32 vCPUs (Intel Xeon), summing to 6.9 h.", "r²SCAN+rVV10 single point, with its SCF unconverged, 2 runs (spin-polarised): 30 min (56 atoms, 64 k-points, light settings) and 40 min (28 atoms, 100 k-points) on 16 vCPUs (Intel Xeon).", "r²SCAN+rVV10 relaxation, with its SCF unconverged, 7 runs (28 atoms, spin-polarised): from 4.5 min (24 k-points) to 18 min (48 k-points) on 16 vCPUs, summing to 74 min.", "r²SCAN+rVV10 single point with band energies, 4 runs (14 atoms, spin-polarised): from 7.4 min (48 k-points, bands at 17 k-points) to 18 min (120 k-points, bands at 206 k-points) on 16 vCPUs (Intel Xeon), summing to 54 min.", "r²SCAN+rVV10+SOC single point with band energies, 2 runs (14 atoms, 48 k-points): 90 min (bands at 17 k-points) and 1.7 h (with a search for the band edges over many further k-points) on 16 vCPUs (Intel Xeon).", "Together these used 483 vCPU-hours."]}}